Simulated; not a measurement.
{"formula": "Ba3GeO5", "space_group": "R3m", "property": "orbital make-up of the electronic states", "method": {"name": "r²SCAN, with Löwdin's projections of the states", "program": "our DFT code", "known_error": "In our tests on 61 crystals, our DFT code and VASP agreed within 0.05 eV on a centre and 1 point on a share nine times in ten, but another choice of orbitals often changes a share by 10 to 60% of itself, and typically moves a centre by 0.1 eV, or by 0.3 for an early metal's d and 0.7 for a metal's p."}, "notes": ["Our DFT code projects the states on free atoms' orbitals, made orthogonal by Löwdin's method, and our own script averages over energy, so counts and shares are approximate.", "A shell's centre is the mean energy of the middle 80% of its filled states, over all its element's atoms, and its marks are the means around their 10% and 90% points. Its count includes its share of the bonds, so a formally empty shell has one too.", "What a shell has below the lowest energy that is counted, as in the 2s bands of N, O and F, is left out, so its count can be short.", "Energies are from the valence-band top, and states are counted down to −12 eV, or −17 for Ba 5p and Ge 4s. A shell may have gaps between its marks, so its centre is a mean and needn't be a level. Weight in a distant band can pull a mark far out, and the centre too.", "The shares of the highest filled and the lowest empty state are means over any states that are degenerate with them. Those within 0.3 eV can differ, since a flatter band nearby can outweigh that state.", "The empty d shell of Ba is projected on for the shares, and not for the counts.", "The d shell of Ba is wide enough to take in part of the neighbours' states, so its weight in the filled states can be too high.", "These states are calculated without spin–orbit coupling, which would split Ba 5p.", "The remaining notes are on the crystal's structure and ground state.", "The gap in r²SCAN is typically 20 to 30% too narrow, by our tests."], "caution": "Some of these results are doubtful; see the notes after them.", "structure": {"cell": {"a": 7.97, "c": 28.651}, "sites": [["Ba", "9b", 0.1569, 0.8431, 0], ["Ba", "9b", 0.1709, 0.8291, 0.7739], ["Ba", "9b", 0.1718, 0.8282, 0.5516], ["Ge", "3a", 0, 0, 0.226], ["Ge", "3a", 0, 0, 0.443], ["Ge", "3a", 0, 0, 0.6618], ["O", "3a", 0, 0, 0.0584], ["O", "3a", 0, 0, 0.288], ["O", "3a", 0, 0, 0.5042], ["O", "3a", 0, 0, 0.6004], ["O", "3a", 0, 0, 0.8185], ["O", "3a", 0, 0, 0.9421], ["O", "9b", 0.1208, 0.8792, 0.6819], ["O", "9b", 0.2122, 0.7878, 0.0898], ["O", "9b", 0.2125, 0.7875, 0.872]], "relaxed_in": "r²SCAN", "starting_structure": "a calculated one from the Materials Project"}, "values": {"filled_shells": {"Ba 5p": {"electrons_per_atom": 5.9, "centre_eV": -11.21, "lower_mark_eV": -11.7, "upper_mark_eV": -10.4}, "Ge 4s": {"electrons_per_atom": 0.5, "centre_eV": -6.56, "lower_mark_eV": -7.8, "upper_mark_eV": -6.4}, "Ge 4p": {"electrons_per_atom": 1.0, "centre_eV": -3.83, "lower_mark_eV": -4.4, "upper_mark_eV": -3.2}, "O 2p": {"electrons_per_atom": 5.3, "centre_eV": -1.96, "lower_mark_eV": -4.6, "upper_mark_eV": -0.6}}, "shares_within_0.3_eV_of_the_valence_band_top_percent": {"O 2p": 86, "Ba 5d": 7, "the rest": 7}, "shares_within_0.3_eV_of_the_conduction_band_bottom_percent": {"Ba 5d": 16, "O 2p": 6, "Ge 4s": 1, "the rest": 77}, "shares_of_the_highest_filled_state_percent": {"O 2p": 89, "Ba 5d": 4, "the rest": 7}, "shares_of_the_lowest_empty_state_percent": {"Ba 5d": 13, "O 2p": 4, "Ge 4s": 1, "the rest": 82}}, "ground_state": {"method": "r²SCAN", "program": "our DFT code", "energy_above_hull_meV_per_atom": 60, "magnetic_order": "none"}, "notes_on_the_results": {"notes": ["The highest energy at which Ba 5p holds most of the states is −10.60 eV, and the next band begins 3.75 eV above that.", "The rest of the states lies in shells that aren't named, such as most elements' outer s, or in no orbital, as between the atoms. At the conduction-band bottom it is so large that the named shells are a poor description. Most metals' empty p shells aren't projected on, so their neighbours' counts and shares take in part of that weight.", "The remaining notes are on the crystal's structure and ground state.", "The crystal lies 60 meV per atom above another structure of this formula, one from the Materials Project in space group P4/ncc."]}, "run_times": {"this_property": ["Our DFT code, r²SCAN single point with density of states, 2 runs (27 atoms, 4×4×4 k-mesh, 9×9×9 k-mesh for the density of states): 1.7 to 2.3 min each on 16 vCPUs (AMD EPYC).", "Of these, the runs added for the analysis of the shells (methods run: r²SCAN) used 27 vCPU-minutes.", "Of these, the runs added for the analysis of the band edges (methods run: r²SCAN) used 36 vCPU-minutes.", "A calculation may also rest on runs that weren't added for it."]}}